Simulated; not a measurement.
{"formula": "AuVO4", "space_group": "Cc", "property": "refractive index and optical absorption", "method": {"name": "r²SCAN+rVV10 by independent particles, moved to HSE06's gap, without excitons, local fields, phonons or spin–orbit coupling", "program": "dft", "known_error": "In our tests on 54 crystals with direct gaps over 1.2 eV, it missed the refractive index measured below the gap by 3% on average, while Abbe numbers were about a quarter too high, and absorption near the edge was often only half the measured."}, "notes": ["Local fields would lower the index and the absorption most for light polarised perpendicular to its layers. In our tests on four layered semiconductors, that index less the one within the layers was 0.2 to 0.6 too high, so a large birefringence may be half the real one, and a small one many times too small or of the wrong sign. If p, d or f levels of Au form a band edge, spin–orbit coupling mixes them, which can brighten a weak or forbidden transition, though not one that parity forbids, and can shrink the spread between polarisations.", "If this gap lies between the filled and the empty d levels of Au, excitations within that shell can absorb light far below it.", "The onsets share the error of HSE06's gap. In our one test on a compound with trivalent Cu, Ag or Au, the mixed-valent AgO, HSE06's gap was a few tenths of an eV narrower than the measured one, though it often overstates other metals' gaps between d levels.", "Coordinates of k are in the reciprocal axes of the conventional cell.", "The remaining notes are on the crystal's structure and ground state.", "In our tests on compounds of Rh, Ir, Pd, Pt or Au with oxygen or a halogen, the gap in r²SCAN+rVV10 was typically 30 to 50% narrower than HSE06's, which may itself be too wide.", "With spin–orbit coupling a gap in r²SCAN+rVV10 is usually too narrow, so it needn't be nearer the real one than the gap without."], "caution": "Some of these results are doubtful; see the notes after them.", "values": {"refractive_index_at_long_wavelengths": 2.22, "electronic_permittivity": 4.92, "refractive_index_at_589_nm": 2.34, "refractive_index_at_589_nm_by_polarisation": {"along b": 2.06, "at 30° from c": 2.18, "at 13° from a": 2.71}, "birefringence_at_long_wavelengths": 0.542, "birefringence_at_589_nm": 0.649, "abbe_number": 12, "onset_of_direct_absorption_at_1_per_μm_eV": 3.24, "onset_above_band_gap_eV": 0.24, "onset_of_direct_absorption_at_10_per_μm_eV": 3.33, "direct_absorption_at_589_nm_per_μm": 0, "efficiency_of_an_ideal_solar_cell_0.5_μm_thick_by_direct_absorption_percent": 2.4}, "structure": {"cell": {"a": 5.726, "b": 10.612, "c": 6.182, "beta": 106.97}, "sites": [["Au", "4a", 0, 0.1321, 0], ["V", "4a", 0.0937, 0.3377, 0.6253], ["O", "4a", 0.1041, 0.1894, 0.7401], ["O", "4a", 0.147, 0.3222, 0.3639], ["O", "4a", 0.3435, 0.0819, 0.1454], ["O", "4a", 0.3622, 0.4174, 0.7546]], "relaxed_in": "r²SCAN+rVV10", "starting_structure": "a calculated one from the Alexandria database"}, "ground_state": {"method": "r²SCAN+rVV10", "program": "dft", "energy_above_hull_meV_per_atom": 137, "magnetic_order": "none"}, "notes_on_the_results": {"notes": ["Every transition is moved up by 1.19 eV, which makes the least direct gap 3.24 eV, as in HSE06. The band gap in HSE06 is 3.01 eV, and without phonons nothing is absorbed between the two.", "The transition across r²SCAN+rVV10's least direct gap, at the zone-boundary point k = (0.5, 0.5, −0.5), is weak: its Kane energy 2|p|²/m is 0.01 eV, as a mean over polarisations. The first transition at that point whose mean Kane energy is 1 eV or more lies 2.72 eV higher. But absorption is strong just above that gap, so the transition across the least direct gap doesn't describe the edge.", "Some polarisation reaches 1 per μm at 3.24 eV, and at 3.35 eV all of them do, a spread of 0.11 eV. The first polarisation lies at 6° from a and the last along b, 90° apart.", "Up to 10 eV, the mean ε₂, smoothed by 0.1 eV, has peaks of 3.1 at 3.6 eV and 7.2 at 6.9 eV.", "Sunlight (AM1.5G) offers 1.8 mA/cm² above the band gap of 3.01 eV, of which a film 500 nm thick on a mirror, with no reflection at its front, absorbs 1.0 by direct transitions. With only the radiative loss of a perfect absorber with that gap, a film's efficiency would be 2.4%.", "Spin–orbit coupling, which is left out, narrows the least direct gap by 0.10 eV, and may move the onsets by as much.", "In hindsight, the test on AgO probably shows no error of HSE06's."]}, "run_times": {"this_property": ["HSE06 single point with band energies (12 atoms, 4×4×4 k-mesh, bands at 4 k-points): 23 s on 16 vCPUs (AMD EPYC).", "r²SCAN+rVV10 single point with independent-particle optics (12 atoms, 96 k-points, 48-point k-mesh for the optics, 105 bands, k·p interpolation between the k-points): 54 s on 4 vCPUs (AMD EPYC).", "r²SCAN+rVV10 single point with independent-particle optics (12 atoms, 96 k-points, 1 k-point for the optics, 28 empty bands): 50 s on 4 vCPUs (AMD EPYC).", "Together these used 13 vCPU-minutes."]}}